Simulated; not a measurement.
{"formula": "K2NiWO2(PO4)2", "space_group": "P4_12_12", "property": "orbital make-up of the electronic states", "method": {"name": "r²SCAN+U (U = 2.4 eV on Ni and 3 eV on W), with Löwdin's projections of the states", "program": "our DFT code", "known_error": "In our tests on eleven compounds of Cr to Ni, VASP's U, which acts on other orbitals than our DFT code's, gave the d states 1 to 9 points more of the valence edge, in one made the lowest empty state another band's, and moved the d states' centre up by up to 0.4 eV and the anion's p down by up to 0.6 in the five where those were compared, while another choice of orbitals often changes a share by 10 to 60% of itself."}, "notes": ["Our DFT code projects the states on free atoms' orbitals, made orthogonal by Löwdin's method, and our own script averages over energy, so counts and shares are approximate.", "A shell's centre is the mean energy of the middle 80% of its filled states, over all its element's atoms, and its marks are the means around their 10% and 90% points. Its count includes its share of the bonds, so a formally empty shell has one too.", "What a shell has below the lowest energy that is counted, as in the 2s bands of N, O and F, is left out, so its count can be short.", "Energies are from the valence-band top, and states are counted down to −12 eV, or −17 for K 3p. A shell may have gaps between its marks, so its centre is a mean and needn't be a level. Weight in a distant band can pull a mark far out, and the centre too.", "The U lowers the filled states of the shell that it acts on and raises the empty ones, so these figures depend on its size.", "The shares of the highest filled and the lowest empty state are means over any states that are degenerate with them. Those within 0.3 eV can differ, since a flatter band nearby can outweigh that state.", "The rest of the states lies in shells that aren't named, such as most elements' outer s, or in no orbital, as between the atoms. Most metals' empty p shells aren't projected on, so their neighbours' counts and shares take in part of that weight.", "These states are calculated without spin–orbit coupling, which would split W 5d.", "The remaining notes are on the crystal's structure and ground state.", "In our tests on oxides of divalent Mn or Ni, the gap in r²SCAN with a U was mostly too narrow, by up to 1.8 eV.", "r²SCAN+U can choose the wrong magnetic order, or give one to a crystal that really has none."], "caution": "The crystal's structure or ground state is in some doubt; see the notes after the results.", "values": {"filled_shells": {"K 3p": {"electrons_per_atom": 6.0, "centre_eV": -11.35, "lower_mark_eV": -11.5, "upper_mark_eV": -11.3}, "Ni 3d": {"electrons_per_atom": 8.2, "centre_eV": -2.03, "lower_mark_eV": -4.8, "upper_mark_eV": -0.3}, "W 5d": {"electrons_per_atom": 3.0, "centre_eV": -4.54, "lower_mark_eV": -7.3, "upper_mark_eV": -2.0}, "P 3p": {"electrons_per_atom": 1.0, "centre_eV": -5.08, "lower_mark_eV": -6.8, "upper_mark_eV": -2.3}, "O 2p": {"electrons_per_atom": 5.0, "centre_eV": -2.86, "lower_mark_eV": -6.3, "upper_mark_eV": -0.6}}, "shares_within_0.3_eV_of_the_valence_band_top_percent": {"O 2p": 73, "Ni 3d": 24, "W 5d": 1, "the rest": 2}, "shares_within_0.3_eV_of_the_conduction_band_bottom_percent": {"W 5d": 62, "O 2p": 26, "Ni 3d": 4, "P 3p": 1, "the rest": 7}, "shares_of_the_highest_filled_state_percent": {"O 2p": 76, "Ni 3d": 20, "W 5d": 1, "the rest": 3}, "shares_of_the_lowest_empty_state_percent": {"W 5d": 62, "O 2p": 21, "Ni 3d": 8, "P 3p": 1, "the rest": 7}, "other_spins_edge_below_the_valence_band_top_eV": 0.07, "other_spins_edge_above_the_conduction_band_bottom_eV": 0.11, "top_and_bottom_have_opposite_spins": true}, "structure": {"cell": {"a": 9.177, "c": 10.706}, "sites": [["K", "8b", -0.0016, 0.2854, 0.2123], ["Ni", "4a", 0.8632, 0.8632, 0], ["W", "4a", 0.3906, 0.3906, 0], ["P", "8b", 0.1699, 0.6782, 0.0027], ["O", "8b", 0.0082, 0.0442, 0.6319], ["O", "8b", 0.0067, 0.6834, 0.9834], ["O", "8b", 0.0161, 0.2811, 0.778], ["O", "8b", 0.2189, 0.7623, 0.1212], ["O", "8b", 0.2393, 0.2466, 0.6413]], "relaxed_in": "r²SCAN+U (U = 2.4 eV on Ni and 3 eV on W)", "starting_structure": "a measured one from the Crystallography Open Database"}, "ground_state": {"method": "r²SCAN+U", "program": "our DFT code", "energy_above_hull_meV_per_atom": 0, "magnetic_order": "ferromagnetic", "kind_of_order_is_decided_in_this_method": false}, "notes_on_the_results": {"notes": ["The highest energy at which K 3p holds most of the states is −11.23 eV, and the next band begins 2.30 eV above that.", "The remaining notes are on the crystal's structure and ground state.", "The magnetic order is undecided, since the lowest states are too close to rank with confidence."]}, "run_times": {"this_property": ["Our DFT code, r²SCAN+U single point with density of states (64 atoms, 3×3×3 k-mesh, 6×6×6 k-mesh for the density of states, spin-polarised): 16 min on 16 vCPUs (AMD EPYC)."]}}